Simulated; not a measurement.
{"material": "amorphous SiO₂/largely crystalline HfO₂ with an oxide layer of 75% Al and 25% Y", "family": "dipole layers between amorphous silica and largely crystalline hafnia", "design": {"dopant": "Al", "codopant": "Y", "share": 25}, "added_cations_1e14_per_cm2": {"Al": 5.44, "Y": 1.81}, "method": "Learned potentials made this structure. NEP89 quenched the two films, and PET-MAD relaxed them, and then, with every mass set to 25 u, melted the middle of the stack at 5000 K, held it at 3200 K for 4.5 ps, cooled it to 1400 K in 9 ps and then to 100 K, and relaxed it. r²SCAN at 500 eV (PAW, Γ point, dipole correction) then relaxed it for up to 12 steps, towards 0.12 eV/Å. Atoms tagged 0 stayed where the potentials put them, and those tagged 2 moved as one body. The undoped stacks' and crystalline oxides' values were calculated beforehand in the DFT code, with the same PAW files. A threshold shift is the vacuum step of a blank, which is the same stack with a layer of HfO₂, less this stack's.", "check_against_measurements": "This method missed its check: for six elements, differences between mean shifts were 0.32 V off, where 0.25 was allowed and predicting no change gives 0.44. That supports a large change's direction, and not its size. The other quantities are unchecked. Measured with Al alone, in other stacks: +40 mV for each 10¹⁴/cm² (Suarez-Segovia et al., IEEE Electron Device Letters), and +0.12 V for 0.56 nm of its oxide (Zheng et al., IEEE Transactions on Electron Devices, 2022). Measured with Y alone, in other stacks: −0.14 V for 0.1 nm of its oxide, and −0.22 V for 0.7 nm (Zheng et al., IEEE Transactions on Electron Devices, 2022).", "limits": "There is no silicon channel, gate metal or fixed charge, and the layer was put at the interface by hand. The potentials have no explicit long-range electrostatics. PET-MAD's energies favour large dipoles more than r²SCAN's do, so it probably exaggerates differences between layers. The slab's free faces can set its gap. The melt's height is fixed by an assumed volume for each oxide, which the added thickness mostly repeats.", "note": "This is one small glass. Its step scatters from glass to glass by 0.6 to 1.2 V, depending on the layer, so only the mean of many is a prediction. A state's shares are as the DFT code divides it among the atoms, and another division would give other shares.", "zero_of_the_shifts": "The blank only adds HfO₂ to HfO₂, which should shift nothing, yet its vacuum step lies 0.26 ± 0.05 V from that of the stack with no layer, for an unknown cause. So the zero of these shifts is unsure by about that much, and those from the blank were mostly more negative than the measured ones. This layer's mean shift is negative from the blank and positive from the stack with no layer, so the calculation doesn't show which way it moves a threshold.", "threshold_shift_of_all_cells_V": {"mean": -0.074, "standard_error": 0.081, "cells": 128, "mean_from_the_stack_with_no_layer": 0.19}, "r2SCAN": {"vacuum_step_hafnia_less_silica_eV": -0.554, "slab_gap_eV": 4.268, "highest_filled_state_shares": {"O": 0.95, "Si": 0.0, "Hf": 0.05, "Al": 0.0, "Y": 0.0}, "lowest_empty_state_shares": {"O": 0.46, "Si": 0.04, "Hf": 0.45, "Al": 0.05, "Y": 0.01}, "threshold_shift_V": -1.236, "largest_force_left_eV_per_angstrom": 1.249, "dopants": {"Al": {"effective_coordination_number": 3.93, "oxygen_bond_angstrom": 1.768, "share_of_its_oxygens_on_Si": 0.56, "share_of_its_oxygens_on_Hf": 0.39}, "Y": {"effective_coordination_number": 5.41, "oxygen_bond_angstrom": 2.249, "share_of_its_oxygens_on_Si": 0.5, "share_of_its_oxygens_on_Hf": 0.5}}, "Si_O_Si_bridges": 41, "oxygens_on_one_Si": 14, "O_O_bonds": 0}, "structure_from_the_learned_potentials": {"cell_angstrom": [10.5, 10.5, 29.0], "elements": "O O Si O Si O Si O O O O Si O Si O O Si O O O O O O Si O O O O Si O O O Si Si Si O O Si O O Si O Si O O Si Si O O Si O Si Si O Si Si O O O O O O O O O O O Si O O Si Si Hf O O Hf O Hf Hf O O O O O O Hf O Hf O O O O O Hf Hf O Hf Hf O O Hf Hf O O Hf Hf Hf O O Hf O Hf O O O O O O Hf Hf O O O Hf O Hf O O O O O O O O O O O O Hf O O O Hf Hf Al O O Al O O O O O O Al O Al O Y O Al Y Al O", "tags": "11100011000100101010111111001111011110100100110001010000101110011011010122222211221222221121222212211121121121211122221212121121112111112112112111111111111111111111", "positions_angstrom": [[7.426, 2.836, 10.711], [3.742, 5.72, 9.904], [1.145, 8.419, 11.442], [10.055, 2.446, 9.189], [4.059, 4.326, 6.239], [10.076, 6.903, 8.031], [5.098, 6.241, 10.646], [6.371, 0.565, 11.773], [9.13, 8.247, 6.152], [6.52, 6.773, 7.994], [8.006, 0.011, 6.084], [4.741, 0.274, 11.87], [5.602, 4.932, 6.173], [1.937, 6.441, 5.931], [1.293, 7.757, 9.965], [5.473, 0.71, 6.822], [7.737, 5.698, 14.838], [7.048, 4.171, 8.226], [8.636, 4.803, 13.772], [9.766, 10.467, 7.937], [8.852, 0.614, 10.502], [5.516, 7.724, 10.066], [4.174, 0.472, 10.362], [3.111, 1.539, 9.72], [6.434, 5.264, 10.474], [10.055, 8.685, 11.642], [3.003, 5.303, 5.393], [2.064, 6.485, 7.556], [8.697, 7.794, 11.572], [6.268, 5.988, 14.337], [1.332, 4.451, 9.489], [9.233, 6.284, 11.794], [3.913, 1.186, 6.666], [9.829, 5.077, 12.709], [7.46, 4.221, 9.798], [4.279, 9.493, 12.705], [1.633, 9.831, 12.178], [9.46, 9.825, 6.447], [9.025, 4.72, 9.687], [7.665, 1.368, 8.279], [1.809, 9.397, 6.189], [8.062, 7.936, 10.081], [6.841, 5.403, 7.171], [6.835, 9.361, 8.198], [6.171, 9.044, 14.918], [10.378, 3.861, 9.959], [6.793, 7.977, 9.053], [0.389, 10.054, 5.663], [3.007, 0.001, 5.956], [4.338, 2.188, 14.092], [3.948, 2.685, 5.947], [3.009, 4.451, 9.242], [1.074, 7.456, 8.392], [0.328, 6.162, 5.626], [9.141, 1.09, 8.953], [9.542, 6.713, 6.504], [8.575, 9.916, 14.971], [3.537, 4.511, 7.72], [3.59, 3.097, 9.922], [4.052, 1.536, 12.673], [2.083, 7.502, 12.378], [3.166, 1.264, 8.111], [1.465, 8.93, 7.751], [10.299, 3.774, 11.661], [4.752, 6.183, 12.179], [2.218, 7.992, 5.427], [7.772, 8.379, 12.782], [7.711, 1.404, 11.462], [8.254, 5.712, 6.391], [1.681, 1.445, 10.447], [6.946, 0.243, 7.328], [7.638, 8.616, 14.408], [9.925, 8.779, 23.169], [2.921, 2.282, 21.601], [8.17, 4.686, 23.596], [8.174, 0.872, 22.081], [9.919, 2.284, 21.598], [4.672, 0.872, 22.084], [2.149, 8.585, 16.612], [8.033, 0.893, 19.983], [2.921, 7.53, 21.584], [1.173, 9.924, 23.601], [8.244, 6.576, 19.958], [8.176, 9.928, 23.602], [9.923, 5.002, 21.782], [6.424, 8.781, 23.174], [6.422, 10.256, 21.792], [1.174, 6.117, 22.064], [8.879, 8.879, 18.988], [6.219, 1.387, 17.51], [4.67, 9.927, 23.607], [8.299, 7.25, 15.103], [9.928, 7.53, 21.582], [2.923, 3.535, 23.182], [6.422, 3.538, 23.177], [8.171, 2.242, 23.553], [4.688, 5.308, 18.139], [9.921, 3.536, 23.18], [9.924, 10.256, 21.786], [8.351, 3.29, 19.292], [5.518, 10.152, 16.471], [6.303, 2.987, 16.192], [4.674, 2.24, 23.558], [6.129, 3.836, 18.272], [6.792, 8.096, 19.317], [1.173, 0.871, 22.08], [9.827, 1.903, 19.406], [3.063, 6.709, 17.73], [1.173, 7.481, 23.54], [10.286, 7.545, 19.468], [1.173, 4.68, 23.598], [1.407, 5.035, 18.25], [0.633, 5.458, 13.507], [6.325, 6.597, 18.099], [6.423, 5.003, 21.776], [8.176, 7.488, 23.535], [6.418, 2.283, 21.597], [2.925, 5.0, 21.784], [3.273, 7.822, 19.554], [8.174, 6.121, 22.062], [3.286, 5.215, 14.121], [4.674, 4.684, 23.598], [7.852, 2.134, 15.408], [2.922, 8.778, 23.172], [3.188, 4.02, 18.775], [9.032, 9.741, 17.158], [1.168, 2.237, 23.554], [4.459, 6.171, 19.965], [8.674, 1.45, 12.783], [5.106, 1.355, 15.247], [6.425, 7.533, 21.583], [4.96, 8.816, 19.607], [1.366, 6.265, 19.99], [4.508, 4.249, 16.344], [0.206, 8.934, 16.574], [0.694, 3.33, 18.912], [4.676, 7.487, 23.535], [9.598, 0.993, 17.634], [6.503, 2.116, 19.421], [2.923, 10.255, 21.788], [10.137, 6.132, 18.05], [4.568, 1.464, 19.785], [4.673, 6.119, 22.063], [2.662, 2.058, 19.102], [8.958, 1.179, 14.537], [6.966, 9.282, 17.539], [0.248, 1.379, 14.5], [4.968, 5.219, 13.571], [3.869, 9.404, 17.166], [2.242, 1.509, 17.232], [2.393, 10.183, 14.992], [1.562, 4.691, 16.336], [7.61, 4.746, 16.158], [5.311, 3.48, 13.95], [2.055, 6.376, 13.72], [2.839, 2.558, 14.731], [2.959, 4.193, 15.518], [2.454, 7.73, 14.791], [0.435, 1.212, 12.118], [1.153, 1.003, 19.967], [2.754, 9.136, 13.538], [8.115, 5.157, 18.287], [1.76, 1.248, 15.541], [1.511, 8.581, 18.812]]}, "structure_after_r2SCAN": {"cell_angstrom": [10.5, 10.5, 29.0], "elements": "O O Si O Si O Si O O O O Si O Si O O Si O O O O O O Si O O O O Si O O O Si Si Si O O Si O O Si O Si O O Si Si O O Si O Si Si O Si Si O O O O O O O O O O O Si O O Si Si Hf O O Hf O Hf Hf O O O O O O Hf O Hf O O O O O Hf Hf O Hf Hf O O Hf Hf O O Hf Hf Hf O O Hf O Hf O O O O O O Hf Hf O O O Hf O Hf O O O O O O O O O O O O Hf O O O Hf Hf Al O O Al O O O O O O Al O Al O Y O Al Y Al O", "tags": "11100011000100101010111111001111011110100100110001010000101110011011010122222211221222221121222212211121121121211122221212121121112111112112112111111111111111111111", "positions_angstrom": [[7.514, 2.82, 10.701], [3.808, 5.633, 9.93], [1.262, 8.097, 11.47], [10.055, 2.446, 9.189], [4.059, 4.326, 6.239], [10.076, 6.903, 8.031], [5.151, 6.216, 10.646], [6.507, 0.501, 11.68], [9.13, 8.247, 6.152], [6.52, 6.773, 7.994], [8.006, 0.011, 6.084], [4.9, 0.127, 11.758], [5.602, 4.932, 6.173], [1.937, 6.441, 5.931], [1.369, 7.666, 9.929], [5.473, 0.71, 6.822], [7.696, 5.751, 14.673], [7.048, 4.171, 8.226], [8.343, 4.985, 13.34], [9.766, 10.467, 7.937], [8.897, 0.554, 10.471], [5.54, 7.71, 10.065], [4.283, 0.391, 10.276], [3.143, 1.434, 9.728], [6.492, 5.255, 10.471], [10.237, 8.891, 11.497], [3.003, 5.303, 5.393], [2.064, 6.485, 7.556], [8.867, 7.932, 11.452], [6.135, 6.008, 14.507], [1.357, 4.406, 9.443], [9.585, 6.51, 11.706], [3.913, 1.186, 6.666], [9.819, 5.154, 12.64], [7.504, 4.21, 9.787], [4.543, 9.288, 12.558], [1.968, 9.389, 12.233], [9.46, 9.825, 6.447], [9.046, 4.741, 9.648], [7.665, 1.368, 8.279], [1.809, 9.397, 6.189], [8.125, 7.985, 10.018], [6.841, 5.403, 7.171], [6.835, 9.361, 8.198], [6.328, 9.111, 14.776], [10.395, 3.875, 9.966], [6.793, 7.977, 9.053], [0.389, 10.054, 5.663], [3.007, 0.001, 5.956], [4.577, 2.098, 13.942], [3.948, 2.685, 5.947], [3.026, 4.395, 9.253], [1.074, 7.456, 8.392], [0.328, 6.162, 5.626], [9.141, 1.09, 8.953], [9.542, 6.713, 6.504], [8.799, 9.884, 14.851], [3.537, 4.511, 7.72], [3.536, 3.015, 9.952], [4.198, 1.326, 12.61], [1.88, 6.877, 12.251], [3.166, 1.264, 8.111], [1.465, 8.93, 7.751], [10.328, 3.916, 11.625], [4.876, 6.218, 12.186], [2.218, 7.992, 5.427], [7.944, 8.491, 12.657], [7.817, 1.398, 11.456], [8.254, 5.712, 6.391], [1.72, 1.162, 10.445], [6.946, 0.243, 7.328], [7.786, 8.666, 14.285], [10.362, 8.69, 22.92], [3.358, 2.192, 21.351], [8.607, 4.596, 23.347], [8.611, 0.782, 21.832], [10.356, 2.194, 21.348], [5.109, 0.782, 21.835], [2.435, 8.463, 16.496], [8.468, 0.815, 19.724], [3.359, 7.44, 21.335], [1.61, 9.834, 23.352], [8.655, 6.462, 19.713], [8.613, 9.838, 23.352], [10.36, 4.913, 21.532], [6.861, 8.691, 22.924], [6.859, 10.167, 21.542], [1.612, 6.028, 21.815], [9.219, 8.787, 18.792], [6.563, 1.308, 17.33], [5.107, 9.838, 23.357], [8.36, 7.254, 14.917], [10.365, 7.44, 21.332], [3.361, 3.446, 22.933], [6.86, 3.449, 22.928], [8.608, 2.152, 23.304], [5.07, 5.257, 17.885], [10.358, 3.446, 22.93], [10.362, 10.167, 21.536], [8.782, 3.194, 18.98], [5.747, 10.106, 16.417], [6.6, 2.915, 16.026], [5.112, 2.15, 23.308], [6.505, 3.77, 18.049], [7.185, 7.981, 19.12], [1.61, 0.781, 21.83], [10.267, 1.804, 19.16], [3.418, 6.608, 17.514], [1.61, 7.392, 23.29], [10.663, 7.461, 19.237], [1.61, 4.59, 23.348], [1.806, 4.94, 18.112], [0.397, 5.355, 13.821], [6.728, 6.52, 17.855], [6.86, 4.914, 21.527], [8.613, 7.398, 23.286], [6.855, 2.193, 21.348], [3.362, 4.91, 21.534], [3.708, 7.8, 19.313], [8.611, 6.031, 21.813], [3.3, 5.01, 13.973], [5.112, 4.595, 23.348], [8.228, 2.162, 15.33], [3.36, 8.689, 22.922], [3.614, 3.955, 18.586], [9.34, 9.666, 16.993], [1.606, 2.147, 23.305], [4.887, 6.136, 19.704], [8.822, 1.37, 12.736], [5.43, 1.321, 15.088], [6.862, 7.443, 21.334], [5.395, 8.773, 19.466], [1.767, 6.216, 19.764], [4.774, 4.122, 16.145], [0.468, 8.766, 16.423], [1.146, 3.235, 18.794], [5.114, 7.397, 23.286], [10.056, 0.901, 17.365], [6.94, 2.06, 19.204], [3.36, 10.165, 21.539], [10.543, 6.039, 17.843], [4.999, 1.376, 19.572], [5.111, 6.029, 21.813], [3.094, 1.984, 18.916], [9.244, 1.14, 14.462], [7.269, 9.219, 17.342], [0.533, 1.1, 14.326], [4.999, 5.181, 13.527], [4.161, 9.226, 17.172], [2.614, 1.414, 17.055], [2.779, 10.03, 14.963], [1.823, 4.585, 16.202], [7.861, 4.718, 15.918], [5.463, 3.431, 13.685], [1.956, 6.117, 13.808], [3.091, 2.399, 14.62], [3.186, 3.996, 15.41], [2.644, 7.566, 14.632], [0.455, 0.495, 11.97], [1.58, 0.893, 19.731], [3.118, 8.971, 13.543], [8.528, 5.076, 18.002], [2.051, 1.1, 15.394], [1.878, 8.509, 18.609]]}, "run_times": ["melt and quench of 2 cells with the learned potential PET-MAD, 64 runs (164 atoms): 2,008 to 5,995 s each on 4 vCPUs (AMD EPYC, Intel Xeon).", "r²SCAN relaxation, 128 runs (164 atoms): 88 to 833 s each on 16 vCPUs (AMD EPYC, Intel Xeon).", "HSE06 single point, 4 runs (164 atoms): 411 to 614 s each on 16 vCPUs (AMD EPYC)."]}